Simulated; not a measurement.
{"formula": "SnO2", "space_group": "P4_2/mnm", "property": "point defect", "of": {"defect": "Au on Sn's site"}, "method": {"name": "HSE06 supercell at one k-point, with the atoms relaxed from where r²SCAN left them after a search in PBEsol, and corrected for its size, with r²SCAN's changes of energy in a larger supercell of 144 atoms", "program": "VASP 6.6.1, with our DFT code for the band gap and the permittivities, and pydefect 0.10.1 for the correction", "known_error": "Twelve levels of V to Ni in five semiconductors, none an oxide or halide, lay 0.2 eV too near the valence band on average and up to 0.75; those tests had no larger supercell, no relaxation in the hybrid and no 4d or 5d guest. This method failed a later check on impurities of many sorts, though it would have passed without the cases in Ge. It missed 11 of 52 measured levels, and we allowed at most a fifth. With each missed one put at a band edge, it was off by 17% of the gap on average, and a guess of mid-gap by 24%. That leaves out 54 more, which it hadn't settled or hadn't been run for. Of the 33 in hosts other than Ge it missed 2, and was off by 9%, against that guess's 24%."}, "notes": ["Charges from +1 to −3 were calculated, in a supercell of 72 atoms whose images lie 9.5 Å apart. There, at one mean-value k-point, away from Γ, VASP relaxed 20 defect structures with PBEsol, and then, with r²SCAN, the best at each charge that the defect held. A relaxation stops, often at its first step in the second functional, once it is predicted to gain under 4 meV more in the first or 8 meV in the second, and that gain is counted. One that runs out of steps may have up to 50 meV left. The size correction (after Kumagai and Oba) uses a static permittivity of 9.6 to 11.9 by axis.", "Where Au has a partly filled d or f shell, its levels are less sure, since its starting structures and spins come from semilocal functionals, and a hybrid too can misplace such a shell.", "Each charge's spin was chosen at a k-point that splits degenerate levels, and in PBEsol unless another came close there, so a higher one may be the true one. Only the nearest neighbours are listed, so longer bonds may be left out.", "Spin–orbit coupling is left out, though it is strong in the 5d shell of Au, so any level or spin that involves that shell is less sure.", "The remaining notes are on the crystal's structure and ground state.", "The gap of an oxide of Zn, Cd, In or tetravalent Sn in r²SCAN is often half the real one."], "caution": "Some of these results are doubtful; see the notes after them.", "values": {"host_band_gap_eV": 2.84, "stable_charges": [1, 0, -1], "further_charges_may_be_stable": true, "transition_levels": [{"charges": "+1/0", "above_valence_band_eV": 1.82, "below_conduction_band_eV": 1.02}, {"charges": "0/-1", "above_valence_band_eV": 2.49, "below_conduction_band_eV": 0.35}], "capture_of_a_carrier": {"charge_before": 0, "captures": "hole", "zero_phonon_line_eV": 1.82, "relaxation_energy_eV": 1.13, "mean_phonon_energy_meV": 62, "huang_rhys_factor": 18.3, "classical_barrier_to_nonradiative_capture_eV": 0.11, "emission_peak_if_radiative_eV": 0.69, "emission_width_at_300_K_eV": 0.68}}, "structure": {"cell": {"a": 4.76, "c": 3.201}, "sites": [["Sn", "2a", 0, 0, 0], ["O", "4f", 0.3059, 0.3059, 0]], "relaxed_in": "r²SCAN", "starting_structure": "a measured one from the Crystallography Open Database"}, "ground_state": {"method": "r²SCAN", "program": "our DFT code", "energy_above_hull_meV_per_atom": 0, "magnetic_order": "none"}, "notes_on_the_results": {"notes": ["VASP then relaxed the perfect cell and five of the defect's structures in HSE06, on the same lattice. The perfect cell's atoms hardly moved. The valence-band top is the perfect cell's highest level, moved by r²SCAN's step from its k-point to the true top, and the gap of 2.8 eV is HSE06's by our DFT code. These values leave out spin–orbit coupling, which hardly changes the ground state's gap.", "With r²SCAN, VASP also relaxed the states that are stable or nearly so in a larger supercell, of 144 atoms whose images lie 13.5 Å apart, and corrected them likewise. That changed their energies by +0.05 eV at +1 and −0.01 eV at 0. HSE06 wasn't run in that cell, and its energies at those charges are given the same changes.", "As the Fermi level rises through the gap, the defect's charge goes from +1 to 0, then −1. (+1/0) lies 1.82 eV above the valence-band top and 1.02 eV below the conduction-band bottom. (0/−1) lies 2.49 eV above the valence-band top and 0.35 eV below the conduction-band bottom.", "Counting from the valence-band top, the study from r²SCAN's energies, in the same gap, has (+1/0) at 1.44 eV. That study's energy at a charge of 0 isn't plain r²SCAN's, whose self-interaction tends to spread a carrier. The trapped electron's energy is taken from its orbital, as calculated in the same structure without that carrier. Not all of that study's levels are settled.", "At a charge of −1, with two unpaired electrons and 52% of the atoms' spin on one Au, it has 6 O at 2.13 to 2.16 Å, where Sn had 6 O at 2.06 Å. At a charge of 0, with one unpaired electron and 84% of the atoms' spin on one Au and two O, it has 6 O at 2.01 to 2.19 Å, where Sn had 6 O at 2.06 Å. At a charge of +1, it has 6 O at 2.00 Å, where Sn had 6 O at 2.06 Å.", "The defect's own relaxation in HSE06 gained 0.01 eV at +1, 0.01 eV at 0, 0.01 eV at −1 and 0.03 eV at −2. With self-interaction taken out, the study in r²SCAN traps an electron 1.40 eV from the conduction-band bottom, at a charge of 0. Methods can differ by half an eV or more on such a carrier, even on one structure.", "At a charge of 0 the defect can capture a hole from the valence-band top, which frees 1.82 eV. The atoms then move, by 1.6 amu^½ Å in mass-weighted distance, and give 1.13 eV to phonons, so the emission peaks at 0.69 eV. Of that relaxation, 0.31 eV is the correction for the cell's size, mostly for the ions' polarisation beyond it. The motion and its forces are only those within the cell. By the forces that set off that motion, the phonons' mean energy is 62 meV, and so the Huang–Rhys factor is 18. That makes the band 0.62 eV wide at half its height in the cold, and 0.68 eV at 300 K. The two states' parabolas cross 0.11 eV up, which is the classical barrier to capture without light. Any error in HSE06's gap passes into these energies. Stiff modes rule the phonons' mean energy, so the Huang–Rhys factor is a lower bound. This isn't the light of a transition within Au's own d or f shells, which wasn't calculated. In our one test, HSE06 put the emission of C in GaN 0.6 eV too low.", "No starting structure put a second electron into the first one's distortion, so a state with two may lie lower than any here, which would deepen its level or add one.", "HSE06 often makes so wide a gap too narrow, by a few tenths of an eV or, in the widest, by over 2 eV, so levels may lie further from one edge or both than is given, and one just inside the true gap may be missed.", "The functionals r²SCAN, HSE06 and DD-RSH-CAM agree that this defect can turn positive (a donor level), but not on whether it can also turn negative (an acceptor level): in r²SCAN it is stable at a charge of +1 and 0; in HSE06 and DD-RSH-CAM at +1, 0 and −1. A level counts here however deep it is, and needn't dope the crystal. Further charges may be stable in each. Of the levels that can be compared, (0/−1) differs most: HSE06 and DD-RSH-CAM put it 88% and 74% of the way up their gaps, and differ by 14% of the gap. Levels that aren't settled in r²SCAN are left out of this comparison, and the functionals may differ more on those. These results aren't independent: each hybrid starts from r²SCAN's structures and spins and tries no other charge, and r²SCAN takes HSE06's band edges.", "Across a series of dopants on Sn's site in this crystal, r²SCAN, HSE06 and DD-RSH-CAM only partly agree on the trend of the levels that all three give as values. Among 12 dopants, 15 pairs of those levels have the same charges and lie at least 5% of the gap apart in some functional, and all three put 10 of these pairs in the same order. That leaves out any level that one of them doesn't settle, on which they may agree less. On whether a dopant can turn positive, negative, both or neither anywhere in the gap, they agree for 8 of the 12 whose stable charges all three give."]}, "run_times": {"this_property": ["Our DFT code, r²SCAN single point (6 atoms, 175 k-points): 2 s on 4 vCPUs (AMD EPYC).", "Our DFT code, HSE06 single point (6 atoms, 175 k-points): 9 s on 16 vCPUs (AMD EPYC).", "Our DFT code, r²SCAN single point with band energies (6 atoms, 250 k-points, bands at 4 k-points): 5 s on 4 vCPUs (AMD EPYC).", "Our DFT code, r²SCAN DFPT Γ-point phonons, permittivity and Born charges with their ground state (6 atoms, 192 k-points, further k-points of its own for the field's response): 4 s on one H100 GPU.", "pydefect, finite-size charge corrections, 35 runs: 2 to 5 s each on 4 vCPUs, summing to 96 s.", "Its runs, timed or not, include those on the perfect crystal, and the semilocal search for the defect's structures."]}}